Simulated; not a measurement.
{"formula": "CaMgSi2O6", "space_group": "C2/c", "property": "relaxed structure and ground state", "method": {"name": "revPBE", "program": "dft", "in_general": "The crystal is relaxed with density functional theory in a plane-wave PAW code, using revPBE, a GGA functional, with spin. DFT starts from a learned potential's guess (PET-MAD or PET-OMat) where that lies near the starting structure, and from the starting structure too where the guess goes far. A few collinear magnetic orders are tried wherever a moment survives, and the relaxation keeps the starting symmetry unless such an order lowers it. All this is at 0 K, for perfectly ordered crystals, without zero-point energy, spin–orbit coupling, a Hubbard U or long-range dispersion forces."}, "structure": {"cell": {"a": 9.991, "b": 9.136, "c": 5.383, "beta": 106.94}, "sites": [["Ca", "4e", 0, 0.2033, 0.25], ["Mg", "4e", 0, 0.5941, 0.25], ["Si", "8f", 0.2139, 0.0922, 0.7644], ["O", "8f", 0.1159, 0.4123, 0.1434], ["O", "8f", 0.1368, 0.2469, 0.6808], ["O", "8f", 0.1515, 0.0121, -0.0086]], "relaxed_in": "revPBE", "starting_structure": "a measured one from the Crystallography Open Database", "before_relaxation": {"space_group": "C2/c", "cell": {"a": 9.74, "b": 8.917, "c": 5.25, "beta": 105.87}, "sites": [["Ca", "4e", 0, 0.1985, 0.25], ["Mg", "4e", 0, 0.5919, 0.25], ["Si", "8f", 0.2138, 0.0932, 0.7706], ["O", "8f", 0.1155, 0.4131, 0.1419], ["O", "8f", 0.1391, 0.2502, 0.6822], ["O", "8f", 0.1493, 0.0174, 0.0046]]}}, "values": {"volume_Å3_per_atom": 11.75, "density_g_per_cm3": 3.06, "formation_energy_eV_per_atom": -2.758, "band_gap_eV": 4.92, "least_direct_gap_eV": 4.92, "magnetic_order": "none"}, "measured": ["Measured at an unlisted temperature: a = 9.740 Å, b = 8.917 Å, c = 5.250 Å and β = 105.87° (Thompson and Downs, American Mineralogist, 2007; COD 1000007). The relaxed volume is 7.2% larger. In the measured cell, the relaxed fractional coordinates put every atom within 0.10 Å of its measured place."], "notes_on_the_results": {"notes": ["Relaxed CaMgSi₂O₆: space group C2/c, 20 atoms in the primitive cell, 11.75 Å³ per atom, 3.06 g/cm³", "Neighbours: Ca has 8 O (6 at 2.36 to 2.59 and 2 at 2.92 Å). Mg has 6 O (4 at 2.10 and 2 at 2.19 Å) [MgO₆ octahedron, angles 82 to 94°]. Si has 4 O at 1.61 to 1.71 Å [SiO₄ tetrahedron, angles 103 to 119°]. O1 has 1 Si at 1.63 Å, 2 Mg at 2.10 and 2.19 Å and 1 Ca at 2.39 Å. O2 has 1 Si at 1.61 Å, 1 Mg at 2.10 Å and 1 Ca at 2.36 Å. O3 has 2 Si at 1.69 and 1.71 Å (138° apart) and 2 Ca at 2.59 and 2.92 Å. The shortest Ca–Si distance is 3.13 Å, Si–Si 3.18 Å, Mg–Mg 3.19 Å, Mg–Si 3.26 Å and Ca–Mg 3.27 Å.", "Formation energy: −2.758 eV per atom, from fcc Ca (space group Fm-3m), hcp Mg (space group P6_3/mmc), Si (space group Fd-3m) and O₂ molecules.", "Magnetism: no moments survive from a start with parallel spins.", "Band gap (revPBE): 4.92 eV, direct, at Γ."]}, "run_times": {"this_calculation": ["revPBE single point, 2 runs (20 atoms): 18 s (168 k-points) and 21 s (45 k-points, spin-polarised) on 4 vCPUs (Intel Xeon).", "revPBE relaxation (20 atoms, 45 k-points, 9 steps): 39 s on 4 vCPUs (AMD EPYC).", "revPBE single point with band energies (20 atoms, 40 k-points, bands at 96 k-points): 4 s on 16 vCPUs (AMD EPYC).", "revPBE single point with band energies (20 atoms, 40 k-points, bands at 5 k-points): 5 s on 4 vCPUs (AMD EPYC).", "Together these used 6.6 vCPU-minutes."]}}